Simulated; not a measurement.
{"formula": "V2Mn3", "space_group": "I4/mmm", "property": "magnetic moments under pressure", "method": {"name": "r²SCAN, from cells of slightly less and more volume with the shape and atoms relaxed, at 0 K", "program": "dft", "known_error": "In our tests of r²SCAN on three strongly magnetic metals, the net moment's fall with pressure was within 12% of the measured one in two of them, but three times too small in YFe₂, and in 29 crystals whose d ln m/d ln V was 1 or more, another meta-GGA found no magnetic order in half, and typically differed by a factor of two in the rest."}, "notes": ["r²SCAN can give V, Cr or Mn moments that are too large, or that the real metal lacks, and may then make it far too soft. In one test, on ten metals in which a third or more of the atoms were of those elements and had at least 1 μB, three bulk moduli were 24 to 43% below the measured ones, and the rest within 18%.", "The remaining notes are on the crystal's structure and ground state.", "r²SCAN can give a metal moments that are too large, or that the real one lacks, and can choose the wrong order.", "r²SCAN's large moments on V or Mn made several metals' volumes over 5% too large in our tests."], "values": {"log_moment_slope_with_log_volume": 1.11, "hydrostatic_bulk_modulus_GPa": 95.5}, "structure": {"cell": {"a": 3.058, "c": 14.695}, "sites": [["V", "4e", 0, 0, 0.3983], ["Mn", "2a", 0, 0, 0], ["Mn", "4e", 0, 0, 0.1967]], "relaxed_in": "r²SCAN", "starting_structure": "a calculated one from the Alexandria database"}, "ground_state": {"method": "r²SCAN", "program": "dft", "energy_above_hull_meV_per_atom": 0, "magnetic_order": "antiferromagnetic"}, "notes_on_the_results": {"notes": ["With 2% less and more volume (steps of 0.02 in ln V), and the shape and atoms relaxed, in the same magnetic order, the pressure changes by +1.97 and −1.85 GPa, which is a bulk modulus of 95.5 GPa. Each 1% of volume changes a by 0.36% and c by 0.28%.", "The integral of the spin density's size, which is 3.00 μB per atom, changes by −2.29% when squeezed and by +2.15% when stretched, so d ln m/d ln V is 1.11."]}, "run_times": {"this_property": ["r²SCAN relaxation in a fixed cell, 5 runs (10 atoms, 676 k-points, spin-polarised): from 7 s (1 step) to 27 s (3 steps) on 16 vCPUs, summing to 1.7 min."]}}